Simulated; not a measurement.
{"formula": "Sr2ScGaS5", "space_group": "Cmc2_1", "property": "point defect", "of": {"defect": "Sr vacancy", "site": ["Sr", "4a", 0, 0.1177, 0]}, "method": {"name": "DD-RSH-CAM supercell at one k-point, with the atoms held where r²SCAN left them after a search in PBEsol, and corrected for its size", "program": "VASP 6.6.1, with our DFT code for the band gap and the permittivities, and pydefect 0.10.1 for the correction"}, "notes": ["At a charge of 0 or above, the vacancy's holes can bond the anions around it in many ways. So further starting structures brought those anions together, or moved one towards the empty site. The most promising new structures, if any, were also relaxed in r²SCAN, and count where it finds them clearly lower. A still lower one isn't ruled out.", "Only the nearest neighbours are listed, so longer bonds may be left out.", "The remaining notes are on the crystal's structure and ground state.", "The gap in r²SCAN is typically 20 to 30% too narrow, by our tests."], "structure": {"cell": {"a": 3.861, "b": 17.436, "c": 12.265}, "sites": [["Sr", "4a", 0, 0.1177, 0], ["Sr", "4a", 0, 0.1299, 0.3634], ["Sc", "4a", 0, 0.2101, 0.6566], ["Ga", "4a", 0, 0.4404, 0.2476], ["S", "4a", 0, 0.0502, 0.6421], ["S", "4a", 0, 0.2919, 0.0191], ["S", "4a", 0, 0.3131, 0.3046], ["S", "4a", 0, 0.3509, 0.678], ["S", "4a", 0, 0.4989, 0.9062]], "relaxed_in": "r²SCAN", "starting_structure": "a calculated one from the Alexandria database"}, "values": {"host_band_gap_eV": 3.56, "stable_charges": null, "transition_levels": [{"charges": "+4/+2", "above_valence_band_eV": null, "below_conduction_band_eV": null}, {"charges": "+2/0", "above_valence_band_eV": 0.99, "below_conduction_band_eV": 2.58}, {"charges": "0/-2", "above_valence_band_eV": 1.42, "below_conduction_band_eV": 2.14}]}, "ground_state": {"method": "r²SCAN", "program": "our DFT code", "energy_above_hull_meV_per_atom": 13, "magnetic_order": "none"}, "notes_on_the_results": {"notes": ["Charges from +4 to −2 were calculated, in a supercell of 54 atoms whose images lie 10.5 Å apart. There, at one mean-value k-point, away from Γ, VASP relaxed 60 defect structures with PBEsol, and then, with r²SCAN, the best at each charge that the defect held. A relaxation stops, often at its first step in the second functional, once it is predicted to gain under 4 meV more in the first or 8 meV in the second, and that gain is counted. One that runs out of steps may have up to 50 meV left. The size correction (after Kumagai and Oba) uses a static permittivity of 12.9 to 14.4 by axis. Of two sites it is on the one that is lowest at a charge of −2, by 0.13 eV in PBEsol. Its other charges were started only there, and on another site its levels may differ.", "VASP then ran DD-RSH-CAM on seven of the defect's structures and on the perfect cell, with the atoms held. Those are the states that were stable in r²SCAN or might become so, and the hybrid hasn't tested any other charge. The valence-band top is the perfect cell's highest level, moved by r²SCAN's step from its k-point to the true top, and the gap of 3.6 eV is DD-RSH-CAM's by our DFT code. DD-RSH-CAM's share of exact exchange falls from 100% at short range to 19% at long range, which is the inverse of the crystal's electronic permittivity, and is half way between at 0.4 Å.", "A hybrid can put a charge's structures and spins in another order than r²SCAN does, and tends to favour bonds between anions. So any other one that r²SCAN had relaxed was to be repeated too, if by r²SCAN's differences of energy it would come within 0.2 eV of being stable in DD-RSH-CAM, within 0.5 eV at a charge that DD-RSH-CAM hadn't yet run, or within 0.8 eV where it has more such bonds than r²SCAN's choice. One such state at a charge of +3 was left out, since r²SCAN holds its carriers only loosely. It may be stable all the same. No other came so near.", "As the Fermi level rises through the gap, the defect's charge seems to go from +4 to +2, then 0, then −2. (+4/+2) isn't settled: at a charge of +3, its electron might trap itself in so polar a crystal, and no distortion that would trap it was calculated. Whatever that state's energy, the charges +4 and +2 cross 0.15 eV above the valence-band top and 3.41 eV below the conduction-band bottom. The charge of +2 may not be stable at all, since the state at a charge of +3 may lie lower. (+2/0) lies 0.99 eV above the valence-band top and 2.58 eV below the conduction-band bottom. It takes more than one electron at once (negative U), and there the charge +1 lies 0.32 eV higher. (0/−2) lies 1.42 eV above the valence-band top and 2.14 eV below the conduction-band bottom. It takes more than one electron at once (negative U), and there the charge −1 lies 0.39 eV higher.", "At a charge of −2, its 8 nearest S (at first 2.97 to 3.41 Å away) move about 0.05 Å outwards. At a charge of 0, one S atom nearby moves 1.3 Å towards the site, and then has 1 S at 2.09 Å and 1 Sc at 2.52 Å. At a charge of +2, one S atom nearby moves 2.2 Å towards the site, and then has 2 S at 2.08 Å. At a charge of +4, one S atom nearby moves 1.3 Å, and then has 1 S at 2.10 Å and 1 Ga at 2.27 Å, while 2 other S atoms move 1.2 to 1.3 Å, and 6 atoms have between them formed 3 S–S bonds of 2.09 Å.", "Where this defect's charge is +4, +2 or +1, an atom has left its site, or a carrier lies some way off, so the defect has no clear centre. The size correction's point charge is then put at whichever of several places, among the defect's parts, makes the correction largest. One point charge describes so extended a defect only roughly, so those energies and their levels are less sure.", "Any figure here that rests on the energy at a charge of +4 may be only rough. The size correction takes the defect for one point charge, which fits at least one of its states there poorly."], "on_the_method": {"known_error": "This sort of defect wasn't checked systematically, but donors' levels deeper than 0.1 eV were 0.4 eV from measured ones on average, and anion vacancies' 0.2 eV."}}, "run_times": {"this_property": ["Our DFT code, r²SCAN DFPT permittivity and Born charges with their ground state (18 atoms, 40 k-points, further k-points of its own for the field's response): 45 s on 16 vCPUs (AMD EPYC).", "Our DFT code, RPA@r²SCAN dielectric matrix at one q-point with its ground state (18 atoms, 3 k-points, 1,722 empty bands, 150 eV screening cutoff): 2.5 min on 16 vCPUs (Intel Xeon).", "Our DFT code, DD-RSH-CAM single point (18 atoms, 24 k-points): 78 s on 16 vCPUs (AMD EPYC).", "Our DFT code, r²SCAN single point (18 atoms, 24 k-points): 8 s on 4 vCPUs (AMD EPYC).", "Our DFT code, HSE06 single point (18 atoms, 24 k-points): 2.7 min on 16 vCPUs (Intel Xeon).", "Our DFT code, r²SCAN single point with band energies (18 atoms, 81 k-points, bands at 4 k-points): 87 s on 4 vCPUs (Intel Xeon).", "Our DFT code, r²SCAN DFPT Γ-point phonons, permittivity and Born charges with their ground state (18 atoms, 40 k-points, further k-points of its own for the field's response): 88 s on 16 vCPUs (AMD EPYC).", "pydefect, finite-size charge corrections, 62 runs: 2 to 6 s each on 4 vCPUs (AMD EPYC), summing to 2.4 min.", "Its runs, timed or not, include those on the perfect crystal, and the semilocal search for the defect's structures."]}}